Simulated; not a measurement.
{"formula": "Sc5HfCo6", "space_group": "Cmmm", "property": "magnetic ground state among collinear orders", "method": {"name": "r²SCAN", "program": "dft", "known_error": "On metals of V to Ni other than oxides and halides in our tests, it told rightly whether a magnet has a net moment or is an antiferromagnet in 82 of 96, made strong magnets' net moments 14% too large on average, and gave moments to 13 of 22 that have no magnetic order. Its competing phases and elements may have used any of our builds. Put on one zero, their energies agreed within 0.13 meV per atom in nine of ten, but about one magnetic run in fifty ended in another state."}, "notes": ["The moments are spins alone, and a site's is that within a sphere whose radius is about 0.4 of its atom's shortest bond.", "A label such as Sc1 counts that element's sites, in the structure's order.", "The values with spin–orbit coupling rest on a further run, with no atom moved and the spins started along c. All the others leave it out.", "The polarisation is averaged over about 0.1 eV.", "Moments that are too large can reverse the polarisation's sign, as they do in iron.", "r²SCAN puts the magnetic metals Cr, Fe and Co too low in energy beside many of their compounds, so one that has been made can seem unstable, most of all where that element is among its competing phases.", "In our tests r²SCAN made most magnetic metals' net moments too large, a few by over half. A weak moment can be several times too large, and even a large one may not be real."], "caution": "Some of these results are doubtful; see the notes after them.", "values": {"magnetic_order": "ferromagnetic", "kind_of_order_is_decided_in_this_method": true, "net_moment_μB_per_formula_unit": 1.96, "magnetisation_T": 0.12, "site_moments_μB": {"Sc1": -0.34, "Sc2": -0.36, "Sc3": -0.34, "Hf": -0.32, "Co1": 1.13, "Co2": 1.13}, "spin_polarisation_at_fermi_level_percent": 33, "with_spin_orbit": {"sizes_of_spin_moments_μB": {"Sc": 0.35, "Hf": 0.32, "Co": 1.14}, "net_spin_moment_μB_per_formula_unit": 2.03}, "without_it_on_the_same_k_points": {"sizes_of_spin_moments_μB": {"Sc": 0.35, "Hf": 0.32, "Co": 1.14}, "net_spin_moment_μB_per_formula_unit": 2.02}, "list_of_orders": [{"order": "parallel spins", "energy_meV_per_magnetic_atom": 0}, {"order": "spins opposed in all of the Co1–Co1 pairs at 3.07 Å, none of the Co1–Co2 pairs at 3.12 Å, all of the Co2–Co2 pairs at 3.17 Å, none at 3.18 Å and 2/3 of the Co1–Co2 pairs at 4.46 Å", "energy_meV_per_magnetic_atom": 16.0}, {"order": "spins opposed in none of the Co1–Co1 pairs at 3.07 Å, half of the Co1–Co2 pairs at 3.12 Å, none of the Co2–Co2 pairs at 3.17 Å, half at 3.18 Å and 2/3 of the Co1–Co2 pairs at 4.46 Å", "energy_meV_per_magnetic_atom": 17.7}]}, "structure": {"cell": {"a": 4.44, "b": 13.321, "c": 6.285}, "sites": [["Sc", "2a", 0, 0, 0], ["Sc", "4i", 0, 0.3332, 0], ["Sc", "4j", 0, 0.332, 0.5], ["Hf", "2d", 0, 0, 0.5], ["Co", "4l", 0, 0.5, 0.2558], ["Co", "8n", 0, 0.1645, 0.2518]], "relaxed_in": "r²SCAN", "starting_structure": "a calculated one from the Alexandria database"}, "ground_state": {"method": "r²SCAN", "program": "dft", "energy_above_hull_meV_per_atom": 1}, "notes_on_the_results": {"notes": ["By their coarse meshes of k-points, the list's energies can be several meV off.", "The opposed moments on Sc and Hf are too small to count in the order's name, and over 0.5 μB they would make it ferrimagnetic.", "This is the lowest state found from 27 collinear starts. The list's distances and energies, per Co, are from rougher runs with fewer k-points, on the structure relaxed from parallel spins. With the two compared states relaxed and with the full k-points, the best other state lies 8.3 meV per Co higher. The list leaves out further states, from +25 up.", "The best other state, which lay at +16.0 meV per Co in the rougher runs, has relaxed into a structure that differs from the ground state's by a strain of up to 1.6%. A start with parallel spins that is relaxed from there reaches no clearly lower form."]}}